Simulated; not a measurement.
{"formula": "SrF2", "space_group": "Fm-3m", "property": "sound speeds, the Debye temperature, and rough estimates of the thermal conductivity", "method": {"name": "Christoffel's equation for sound, starting from the crystal as relaxed in r²SCAN+D3", "program": "dft", "run_in": "r²SCAN+D3", "by_quantity": ["Debye temperature, longitudinal speed of sound, transverse speed of sound: r²SCAN+D3, from the elastic constants"], "in_general": "The elastic constants, from strained cells in the ground state's own method, give the speeds and the Debye temperature. Cahill's model gives the conductivity of a glass, and Slack's formula a rough one for the crystal, with no scattering calculated and the anharmonicity guessed from Poisson's ratio. In our test on 51 measured crystals, with r²SCAN's elastic constants, Slack's was typically off by a factor of 2.6, either way. The ground state's own program gives the stresses. Our own scripts fit the elastic constants to them, and apply the published formulas."}, "values": {"longitudinal_sound_speed_of_a_polycrystal_in_km/s": 5.35, "shear_sound_speed_of_a_polycrystal_in_km/s": 2.88, "Debye_mean_of_the_sound_speeds_in_km/s": 3.21, "highest_sound_speed_in_any_direction_in_km/s": 5.47, "lowest_sound_speed_in_any_direction_in_km/s": 2.78, "acoustic_impedance_of_a_polycrystal_in_MRayl": 23.2, "Debye_temperature_from_the_elastic_constants_in_K": 380, "least_lattice_thermal_conductivity_at_300_K_by_Cahill's_model_in_W/(m_K)": 0.87, "lattice_thermal_conductivity_at_300_K_by_Slack's_formula_in_W/(m_K)": 9.4}, "structure": {"cell": {"a": 5.772}, "sites": [["Sr", "4a", 0, 0, 0], ["F", "8c", 0.25, 0.25, 0.25]], "relaxed_in": "r²SCAN+D3", "starting_structure": "a measured one from the Crystallography Open Database"}, "notes_on_the_results": {"notes": ["Sound, from the elastic constants by the DFT code's r²SCAN+D3: in a polycrystal 5.35 km/s lengthwise and 2.88 in shear, from a bulk modulus of 76.3 GPa, a shear modulus of 36.0 GPa and a density of 4.34 g/cm³. Its acoustic impedance is 23.2 MRayl.", "The three waves' speeds in km/s are 5.47, 2.78 and 2.78 along a. Over all directions they range from 2.78 to 5.47.", "Debye temperature: 380 K, from a mean speed of 3.21 km/s, which is over the single crystal's directions and weights the slowest waves most.", "Cahill's model gives 0.87 W/(m K) at 300 K for the conductivity that its lattice would have as a glass, which is roughly the least that it could have.", "Slack's formula gives 9.4 W/(m K) at 300 K, for 3 atoms in the primitive cell and a Grüneisen parameter of 1.75, which is only guessed from Poisson's ratio, 0.30. No scattering of phonons was calculated."]}, "run_times": {"this_calculation": ["r²SCAN+D3 relaxation in a fixed cell for the elastic constants, 2 runs (3 atoms, 7×7×7 k-mesh, 3 steps): 6 s each on 4 vCPUs (Intel Xeon)."]}}